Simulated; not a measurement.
{"formula": "TmPt2B", "space_group": "P6_222", "property": "electric field gradients and quadrupole couplings", "method": {"name": "r²SCAN", "program": "our DFT code", "known_error": "These runs use's own PAW data, which differ from the ground state's."}, "notes": ["The gradients are for atoms at rest. Vzz is the tensor's principal value of largest size. A coupling is the size of eQVzz/h, for the isotope's tabulated quadrupole moment Q (Stone, IAEA, INDC(NDS)-0833, 2021).", "Spin–orbit coupling is left out, which can move the gradients at and beside Pt. In our tests it moved some heavy elements' by next to nothing, and Bi's in Bi₂Se₃ by over half.", "We haven't compared a gradient at Pt with measurement, so the known error doesn't cover it.", "In our tests on five metals of lanthanides with 4f in the core, each relaxed in both codes, our DFT code's and VASP's gradients at atoms other than the lanthanide and Pt differed by up to a quarter, and small ones and their asymmetries by more.", "Any hyperfine field from the 4f moments of Tm is left out.", "The remaining notes are on the crystal's structure and ground state.", "Tm is calculated as trivalent, with its 4f electrons held in the core, so their moment and levels are left out. Its PAW file is pslibrary's, regenerated with an added f projector that was set by agreement with VASP.", "The ground state's values with spin–orbit coupling are our DFT code's without it, plus the changes that VASP finds in r²SCAN, since our DFT code can't add it with our PAW files that hold 4f electrons in the core."], "caution": "Some of these results are doubtful; see the notes after them.", "values": {"sites": {"Tm": {"Vzz_1e21_V_per_m2": null}, "Pt": {"Vzz_1e21_V_per_m2": 17.3, "asymmetry": 0.34, "Vzz_axis": "at 86° to its shortest bond (to B)"}, "B": {"Vzz_1e21_V_per_m2": 1.05, "asymmetry": 0.2, "isotope": "11B", "quadrupole_coupling_size_MHz": 1.04, "highest_NQR_line_MHz": 0.521}}}, "structure": {"cell": {"a": 5.264, "c": 7.933}, "sites": [["Tm", "3c", 0.5, 0, 0], ["Pt", "6i", 0.1522, 0.3044, 0], ["B", "3d", 0.5, 0, 0.5]], "relaxed_in": "r²SCAN", "starting_structure": "a calculated one from the Materials Project"}, "ground_state": {"method": "r²SCAN", "program": "our DFT code", "energy_above_hull_meV_per_atom": 0, "magnetic_order_without_4f_moments": "none"}, "notes_on_the_results": {"notes": ["In 10²¹ V/m², Vzz comes out as −11.7 (asymmetry 0.55) at Tm. That isn't given as a value, since the 4f electrons are frozen as a round shell, which leaves out their own gradient.", "By Löwdin's projections in our DFT code, Pt's d orbitals hold 8.86 electrons, and dxy + dx²−y² − (dxz + dyz)/2 − dz² is −0.17, with z along the axis of Vzz. These counts move charge from anions to cations, so they compare only between sites with like neighbours, and to about 0.03 electron. A positive imbalance makes Vzz more positive, but uneven p orbitals, which aren't counted, often outweigh it.", "The gradient at Pt is what is left of large parts that cancel.", "At B, a coarser mesh of k-points may change the gradient by up to a quarter, or by 0.04 × 10²¹ V/m² where it is small."]}, "run_times": {"this_property": ["Our DFT code, r²SCAN single point with electric field gradients (12 atoms, 1,152 k-points): 90 s on 4 vCPUs (Intel Xeon).", "Our DFT code, r²SCAN single point with electric field gradients on a coarser k-mesh as a check (12 atoms, 700 k-points): 66 s on 4 vCPUs (Intel Xeon).", "Our DFT code, r²SCAN single point (12 atoms, 700 k-points): 42 s on 4 vCPUs (AMD EPYC).", "Together these used 13 vCPU-minutes."]}}